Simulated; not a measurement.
{"formula": "NaMn6(P3O10)(P2O7)2", "space_group": "P2_1/m", "property": "magnetic ground state among collinear orders", "method": {"name": "r²SCAN+U (U = 1.7 eV on Mn)", "program": "dft", "known_error": "On oxides and halides with a U in our tests, it told rightly whether a magnet has a net moment or is an antiferromagnet in 158 of 184, missed measured ordered moments by 0.3 μB on average, and gave an order to 10 of 11 that really have none. Its competing phases and elements may have used any of our builds. Put on one zero, their energies agreed within 0.13 meV per atom in nine of ten, but about one magnetic run in fifty ended in another state."}, "notes": ["The moments are spins alone, and a site's is that within a sphere whose radius is about 0.4 of its atom's shortest bond.", "A label such as Mn1 counts that element's sites, in the structure's order.", "In our tests on oxides of divalent Mn or Ni, the gap in r²SCAN with a U was mostly too narrow, by up to 1.8 eV."], "caution": "Some of these results are doubtful; see the notes after them.", "values": {"magnetic_order": "antiferromagnetic", "kind_of_order_is_decided_in_this_method": false, "net_moment_μB_per_formula_unit": 0.0, "site_moments_μB": {"Mn1": [4.21, -4.21], "Mn2": [4.25, -4.25], "Mn3": [4.27, -4.27], "O5": [0.04, -0.04], "O7": [0.04, -0.04], "O9": [0.03, -0.03], "O10": [0.03, -0.03]}, "list_of_orders": [{"order": "spins opposed in none of the Mn2–Mn3 pairs at 3.28 Å, none of the Mn1–Mn3 pairs at 3.41 Å, none of the Mn2–Mn2 pairs at 3.54 Å, all of the Mn1–Mn1 pairs at 3.56 Å and all of the Mn1–Mn2 pairs at 4.53 Å", "energy_meV_per_magnetic_atom": -1.7}, {"order": "spins opposed in all of the Mn2–Mn3 pairs at 3.28 Å, none of the Mn1–Mn3 pairs at 3.41 Å, all of the Mn2–Mn2 pairs at 3.54 Å, none of the Mn1–Mn1 pairs at 3.56 Å and none of the Mn1–Mn2 pairs at 4.53 Å", "energy_meV_per_magnetic_atom": -1.7}, {"order": "spins opposed in none of the Mn2–Mn3 pairs at 3.28 Å, none of the Mn1–Mn3 pairs at 3.41 Å, none of the Mn2–Mn2 pairs at 3.54 Å, none of the Mn1–Mn1 pairs at 3.56 Å and all of the Mn1–Mn2 pairs at 4.53 Å", "energy_meV_per_magnetic_atom": -1.7}, {"order": "the ground state's order (spins opposed in none of the Mn2–Mn3 pairs at 3.28 Å, all of the Mn1–Mn3 pairs at 3.41 Å, all of the Mn2–Mn2 pairs at 3.54 Å, all of the Mn1–Mn1 pairs at 3.56 Å and all of the Mn1–Mn2 pairs at 4.53 Å)", "energy_meV_per_magnetic_atom": -1.1}, {"order": "parallel spins", "energy_meV_per_magnetic_atom": 0}]}, "structure": {"cell": {"a": 5.37, "b": 26.681, "c": 6.585, "beta": 107.34}, "sites": [["Na", "2e", 0.2301, 0.25, 0.4326], ["Mn", "4f", 0.1236, 0.6833, 0.2795], ["Mn", "4f", 0.1836, 0.5441, 0.6853], ["Mn", "4f", 0.2116, 0.0982, 0.0863], ["P", "2e", 0.4599, 0.25, 0.9132], ["P", "4f", 0.2463, 0.6679, 0.8064], ["P", "4f", 0.2884, 0.5245, 0.2048], ["P", "4f", 0.316, 0.1103, 0.6146], ["O", "2e", 0.1748, 0.25, 0.7871], ["O", "2e", 0.6464, 0.25, 0.781], ["O", "4f", 0.0673, 0.6651, 0.9473], ["O", "4f", 0.1187, 0.6943, 0.5989], ["O", "4f", 0.1265, 0.548, 0.9969], ["O", "4f", 0.1378, 0.5211, 0.367], ["O", "4f", 0.1422, 0.0956, 0.3943], ["O", "4f", 0.1545, 0.1224, 0.7651], ["O", "4f", 0.386, 0.6193, 0.7901], ["O", "4f", 0.4125, 0.0253, 0.1749], ["O", "4f", 0.4616, 0.0592, 0.7054], ["O", "4f", 0.4937, 0.6511, 0.3901], ["O", "4f", 0.4946, 0.7035, 0.9335]], "relaxed_in": "r²SCAN+U (U = 1.7 eV on Mn)", "starting_structure": "a measured one from the Crystallography Open Database"}, "ground_state": {"method": "r²SCAN+U", "program": "dft", "energy_above_hull_meV_per_atom": 0}, "notes_on_the_results": {"notes": ["By their coarse meshes of k-points, the list's energies can be several meV off.", "The magnetic order is undecided, since the lowest states are too close to rank with confidence. One of them has a net moment of 5.0 μB per formula unit, and the values are for another. Spins are parallel out to 3.28 Å, and opposed in all of the Mn1–Mn3 pairs at 3.41 Å and in none of the Mn2–Mn3 pairs at 3.46 Å.", "No state is clearly lower than this one, of those found from 53 collinear starts. The list's distances and energies, per Mn, are from rougher runs with fewer k-points, on the structure relaxed from parallel spins. With the full k-points, and relaxed only where that promised a gain, this state lies 1.1 meV per Mn below parallel spins. Relaxing this order promised next to no gain, so its structure is the one to which the parallel start relaxed. The order that is lowest in the list has no final run to set against this one, so the pattern of the opposed spins is in doubt. The gap depends on the order: in r²SCAN+U and on the same k-points, another state, with a net moment of 5.0 μB per formula unit, has a gap that is 0.16 eV narrower. In the rougher runs, an opposed order at −0.8 meV per Mn has a gap in r²SCAN+U that is 0.51 eV wider than parallel spins'. The list leaves out further states, from −1.3 up."]}}